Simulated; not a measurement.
{"formula": "RbKAs2O6", "space_group": "C2/c", "property": "band gap", "method": {"name": "HSE06, without phonons or spin–orbit coupling, but for the values that name the coupling", "program": "dft", "known_error": "In our tests on crystals other than halides to which it gave 4 to 6 eV, HSE06 missed 14 measured band gaps by 0.4 eV on average, nearly always too narrow, and 28 edges of absorption by as much, either way."}, "notes": ["Coordinates of k are in the reciprocal axes of the conventional cell."], "values": {"band_gap_eV": 5.31, "gap_type": "indirect", "valence_top_at": "zone-boundary point k = (0, 1, 0)", "conduction_bottom_at": "Γ", "least_direct_gap_eV": 5.38, "least_direct_gap_at": "Γ", "band_gap_with_spin_orbit_eV": 5.31}, "structure": {"cell": {"a": 11.554, "b": 11.601, "c": 5.033, "beta": 89.99}, "sites": [["Rb", "4e", 0, 0.1856, 0.25], ["K", "4e", 0, 0.6102, 0.25], ["As", "8f", 0.233, 0.0877, 0.7808], ["O", "8f", 0.1254, 0.4046, 0.2356], ["O", "8f", 0.1463, 0.1968, 0.7298], ["O", "8f", 0.1854, 0.0332, 0.092]], "relaxed_in": "r²SCAN", "starting_structure": "a calculated one from the Alexandria database"}, "ground_state": {"method": "r²SCAN", "program": "dft", "energy_above_hull_meV_per_atom": 6, "band_gap_eV": 4.11, "magnetic_order": "none"}, "notes_on_the_results": {"notes": ["Spin–orbit coupling doesn't change the gap in r²SCAN on this structure, and so is taken not to change HSE06's."]}, "run_times": {"this_property": ["HSE06 single point (20 atoms, 16 k-points): 14 s on 16 vCPUs (Intel Xeon).", "r²SCAN+SOC single point with band energies (20 atoms, 24 k-points, with a search for the band edges over many further k-points): 26 s on 16 vCPUs (Intel Xeon).", "Together these used 11 vCPU-minutes.", "Of these, the runs added for a study of the band edges with spin–orbit coupling (methods run: r²SCAN+SOC) used 6.9 vCPU-minutes.", "A calculation may also rest on runs that weren't added for it."]}}